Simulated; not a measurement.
{"formula": "Co2ClF3", "space_group": "C2/m", "property": "relaxed structure and formation energy", "method": {"name": "r²SCAN+U+rVV10 (U = 2.3 eV on Co)", "program": "dft", "known_error": "On oxides and halides with a U in our tests, it missed measured formation enthalpies by 0.03 eV per atom and volumes by 2% on average; but in 131 F-rich crystals, r²SCAN+rVV10, mostly without a U, made every volume smaller than the measured one, by 6% on average. Its competing phases and elements may have used any of our builds. Put on one zero, their energies agreed within 0.13 meV per atom in nine of ten, but about one magnetic run in fifty ended in another state."}, "notes": ["A learned potential took the relaxation's first steps, and DFT finished it. No distortion of lower symmetry was looked for, except any that an order of spins or orbitals brings, so the crystal may be unstable against one.", "The hull is built from a list of measured and predicted phases of these elements, in the same method. Most of those were relaxed by a learned potential and then loosely by DFT, which in a few left the potential's cell as it was.", "The energies of the metals with a U, and of O₂, F₂ and Cl₂, each have a shift that is fitted to measured formation enthalpies.", "In our tests on fluorides of Cr and Co, the method favoured the metal's higher valence by about 0.2 eV per metal atom, which bears on the energy above the hull.", "A label such as Co1 counts that element's sites, in the structure's order.", "The formation energy is relative to Co's fitted energy, Cl₂'s fitted energy and F₂'s fitted energy.", "Our list of phases has no other structure of this formula, so none was compared.", "In our tests on five chlorides and bromides, the gap in r²SCAN with a U was up to 1.5 eV too narrow. We have tested no fluoride, whose gap may be several eV too narrow.", "r²SCAN+U+rVV10 can choose the wrong magnetic order, or give one to a crystal that really has none."], "caution": "Some of these results are doubtful; see the notes after them.", "structure": {"cell": {"a": 11.458, "b": 3.267, "c": 11.004, "beta": 115.79}, "sites": [["Co", "4i", 0.2327, 0, 0.3693], ["Co", "4i", 0.2655, 0, 0.8837], ["Cl", "4i", 0.4129, 0, 0.781], ["F", "4i", 0.1588, 0, 0.9907], ["F", "4i", 0.1697, 0, 0.518], ["F", "4i", 0.3189, 0, 0.2421]], "relaxed_in": "r²SCAN+U+rVV10 (U = 2.3 eV on Co)", "before_relaxation": {"source": "a calculated one from the Alexandria database", "space_group": "C2/m", "cell": {"a": 12.523, "b": 3.294, "c": 11.13, "beta": 114.19}, "sites": [["Co", "4i", 0.2322, 0, 0.3691], ["Co", "4i", 0.2672, 0, 0.8855], ["Cl", "4i", 0.3997, 0, 0.7757], ["F", "4i", 0.1638, 0, 0.9896], ["F", "4i", 0.1767, 0, 0.5216], ["F", "4i", 0.31, 0, 0.2376]]}}, "values": {"formation_energy_eV_per_atom": -1.93, "energy_above_hull_meV_per_atom": 90, "band_gap_eV": 3.57, "gap_is_direct": false, "least_direct_gap_eV": 3.61, "density_g_per_cm3": 3.77, "volume_Å3_per_atom": 15.46, "magnetic_order": "antiferromagnetic", "kind_of_order_is_decided_in_this_method": true, "net_moment_μB_per_formula_unit": 0.0, "dimensions_of_bonding": 2, "is_polar": false, "nearest_neighbours_Å": {"Co–F": 2.03, "Co–Cl": 2.41}, "neighbours": {"Co1": "4 F (1 at 2.03 and 3 at 2.06 Å) and 2 Cl at 2.41 Å [CoF₄Cl₂ octahedron, angles 79 to 105°]", "Co2": "5 F (1 at 2.03, 2 at 2.07 and 2 at 2.09 Å) and 1 Cl at 2.41 Å [CoF₅Cl octahedron, angles 76 to 104°]", "Cl": "3 Co at 2.41 Å", "F1": "3 Co (1 at 2.03 and 2 at 2.07 Å)", "F2": "3 Co at 2.06 Å", "F3": "3 Co (1 at 2.03 and 2 at 2.09 Å)"}, "shortest_distances_of_other_pairs_Å": {"Co–Co": 3.18}, "lowest_mixture_of_other_formulas": [{"formula": "CoF2", "space_group": "P4_2/mnm", "share_of_atoms": 0.75, "formation_energy_eV_per_atom": -2.341, "structure_is_from": "the Materials Project"}, {"formula": "CoCl2", "space_group": "R-3m", "share_of_atoms": 0.25, "formation_energy_eV_per_atom": -1.06, "structure_is_from": "the Materials Project"}], "energy_above_that_mixture_meV_per_atom": 90}, "notes_on_the_results": {"notes": ["Through its 2 Cl and 4 F, Co1 shares edges with 6 Co. Through its 1 Cl and 5 F, Co2 shares edges with 6 Co.", "The strongest bonds, judged by their lengths, form layers, and the shortest contact between those is Cl–F at 3.19 Å.", "Occupations of the d shells' natural orbitals, out of 1 for each spin, with U = 2.3 eV on Co: Co1, majority 1.00 × 5 and minority 1.00 × 2, 0.11, 0.10, 0.03; Co2, majority 1.00 × 5 and minority 1.00 × 2, 0.10, 0.09, 0.03.", "The electrons with a U may settle in several states, and this is the lowest that a search found in this cell.", "The band gap is indirect, from the zone-boundary point k = (1, 0, −0.5) to a point near k = (0, 0.51, 0). The least direct gap lies at the zone-boundary point k = (1, 0, −0.5). Here k is in the reciprocal axes of the conventional cell."]}, "run_times": {"relaxation_and_ground_state": ["The learned potential PET-OMat, first guess at the structure, which DFT may not use (12 atoms): 6 s on 4 vCPUs (AMD EPYC).", "r²SCAN+U+rVV10 single point, 18 runs: from 8 s (12 atoms, 36 k-points, light settings) to 32 s (12 atoms, 54 k-points, spin-polarised) on 4 vCPUs (Intel Xeon), summing to 6.0 min.", "r²SCAN+U+rVV10 single point, 22 runs (spin-polarised, light settings): from 4 s (24 atoms, 20 k-points) to 40 s (24 atoms, 72 k-points) on 16 vCPUs, summing to 3.7 min.", "r²SCAN+U+rVV10 search for the lowest filling of the orbitals, 2 runs (12 atoms, 25 k-points, spin-polarised, light settings): 42 s to 6.6 min each on 4 vCPUs (Intel Xeon).", "r²SCAN+U+rVV10 relaxation, 8 runs (spin-polarised): from 9 s (12 atoms, 240 k-points, 2 steps) to 41 s (12 atoms, 240 k-points, 4 steps) on 16 vCPUs, summing to 3.2 min.", "r²SCAN+U+rVV10 single point with band energies, 2 runs (12 atoms, 240 k-points, spin-polarised): 29 s (bands at 27 k-points) and 42 s (bands at 97 k-points) on 16 vCPUs (Intel Xeon).", "Together these used 3.0 vCPU-hours."]}}